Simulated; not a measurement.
{"formula": "LaTiOSe2", "space_group": "C2/m", "property": "orbital make-up of the electronic states", "method": {"name": "r²SCAN, with Löwdin's projections of the states", "program": "our DFT code", "known_error": "In our tests on 61 crystals, our DFT code and VASP agreed within 0.05 eV on a centre and 1 point on a share nine times in ten, but another choice of orbitals often changes a share by 10 to 60% of itself, and typically moves a centre by 0.1 eV, or by 0.3 for an early metal's d and 0.7 for a metal's p."}, "notes": ["Our DFT code projects the states on free atoms' orbitals, made orthogonal by Löwdin's method, and our own script averages over energy, so counts and shares are approximate.", "A shell's centre is the mean energy of the middle 80% of its filled states, over all its element's atoms, and its marks are the means around their 10% and 90% points. Its count includes its share of the bonds, so a formally empty shell has one too.", "What a shell has below the lowest energy that is counted, as in the 2s bands of N, O and F, is left out, so its count can be short.", "Energies are from the valence-band top, and states are counted down to −12 eV. A shell may have gaps between its marks, so its centre is a mean and needn't be a level. Weight in a distant band can pull a mark far out, and the centre too.", "The shares of the highest filled and the lowest empty state are means over any states that are degenerate with them. Those within 0.3 eV can differ, since a flatter band nearby can outweigh that state.", "The rest of the states lies in shells that aren't named, such as most elements' outer s, or in no orbital, as between the atoms. Most metals' empty p shells aren't projected on, so their neighbours' counts and shares take in part of that weight.", "The d shell of La is wide enough to take in part of the neighbours' states, so its weight in the filled states can be too high.", "The f shell of La is empty in the free atom, so its count is mixed in from other states, and its weight in the filled states depends much on the projection.", "These states are calculated without spin–orbit coupling, which would split Se 4p.", "The remaining notes are on the crystal's structure and ground state.", "r²SCAN can choose the wrong magnetic order, or give one to a crystal that really has none."], "caution": "The crystal's structure or ground state is in some doubt; see the notes after the results.", "structure": {"cell": {"a": 11.735, "b": 3.939, "c": 8.582, "beta": 90.55}, "sites": [["La", "4i", 0.2294, 0, 0.3007], ["Ti", "2a", 0, 0, 0], ["Ti", "2d", 0, 0.5, 0.5], ["O", "4i", 0.3391, 0, 0.5579], ["Se", "4i", 0.0517, 0, 0.7017], ["Se", "4i", 0.3584, 0, 0.9581]], "relaxed_in": "r²SCAN", "starting_structure": "a calculated one, made by putting other elements into a structure from the Materials Project or the Crystallography Open Database and relaxing it with the learned potential PET-OMat"}, "values": {"filled_shells": {"La 5d": {"electrons_per_atom": 1.3, "centre_eV": -4.32, "lower_mark_eV": -5.8, "upper_mark_eV": -2.2}, "La 4f": {"electrons_per_atom": 0.2, "centre_eV": -3.34, "lower_mark_eV": -5.3, "upper_mark_eV": -1.0}, "Ti 3d": {"electrons_per_atom": 2.4, "centre_eV": -2.63, "lower_mark_eV": -5.3, "upper_mark_eV": -0.3}, "O 2p": {"electrons_per_atom": 4.8, "centre_eV": -4.91, "lower_mark_eV": -5.9, "upper_mark_eV": -3.4}, "Se 4p": {"electrons_per_atom": 4.6, "centre_eV": -3.43, "lower_mark_eV": -5.2, "upper_mark_eV": -1.8}}, "shares_within_0.3_eV_of_the_valence_band_top_percent": {"Ti 3d": 75, "Se 4p": 15, "La 5d": 3, "La 4f": 3, "O 2p": 1, "the rest": 3}, "shares_within_0.3_eV_of_the_conduction_band_bottom_percent": {"Ti 3d": 86, "Se 4p": 5, "La 5d": 3, "La 4f": 2, "the rest": 4}, "shares_of_the_highest_filled_state_percent": {"Ti 3d": 68, "Se 4p": 22, "La 4f": 4, "La 5d": 3, "O 2p": 1, "the rest": 2}, "shares_of_the_lowest_empty_state_percent": {"Ti 3d": 94, "La 5d": 3, "Se 4p": 1, "the rest": 2}, "other_spins_edge_below_the_valence_band_top_eV": 0.2, "other_spins_edge_above_the_conduction_band_bottom_eV": 0.05, "top_and_bottom_have_opposite_spins": false}, "ground_state": {"method": "r²SCAN", "program": "our DFT code", "energy_above_hull_meV_per_atom": 17, "magnetic_order": "ferrimagnetic", "kind_of_order_is_decided_in_this_method": null}, "notes_on_the_results": {"notes": ["The remaining notes are on the crystal's structure and ground state.", "Without a U, the gap in r²SCAN of a compound with moments on an open d shell can be several times too narrow.", "An antiferromagnet with a longer period may be lower."]}, "run_times": {"this_property": ["Our DFT code, r²SCAN single point with density of states (20 atoms, 80 k-points, 560-point k-mesh for the density of states, spin-polarised): 6.6 min on 16 vCPUs (Intel Xeon)."]}}